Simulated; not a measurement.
{"formula": "InSe", "space_group": "R3m", "property": "core-level binding energy in X-ray photoemission", "of": {"line": "In 3d5/2"}, "method": {"name": "HSE06 without the valence electrons' spin–orbit coupling, with a core electron taken out of one atom in a supercell of 48 atoms, and the valence electrons relaxed (ΔSCF)", "program": "dft", "known_error": "In our tests without moments, this calculation in HSE06 put 15 measured lines of elements past Ti too low by 0.4 to 2.8 eV, so only differences between one element's crystals should be set against measurements."}, "notes": ["The hole leaves the supercell charged. The DFT code adds 0.25 eV for its periodic images, with the electrons' permittivity of 7.0 to 7.3 that it gives in r²SCAN.", "Counted from the valence band's top, an energy tells as much of that top as of the atom's charge, and a spectrum that is counted from the Fermi level would lie higher.", "The sites of In are numbered as the structure lists them, and a value without a site is the mean over its atoms.", "The energies are the calculation's own, with no measured line to set their scale. In the supercell, the DFT code's search for a lower state of the electrons was off. Satellites, vibrations and surfaces are left out."], "caution": "The crystal's structure or ground state is in some doubt; see the notes after the results.", "structure": {"cell": {"a": 4.019, "c": 25.252}, "sites": [["In", "3a", 0, 0, 0], ["In", "3a", 0, 0, 0.1103], ["Se", "3a", 0, 0, 0.2832], ["Se", "3a", 0, 0, 0.4938]], "relaxed_in": "r²SCAN+rVV10", "starting_structure": "a calculated one from the Materials Project"}, "values": {"binding_energy_from_the_valence_band_top_eV": 441.74, "binding_energy_from_the_valence_band_top_by_site_eV": {"In1": 441.74, "In2": 441.74}, "counted_from": "the valence band's top"}, "ground_state": {"method": "r²SCAN+rVV10", "program": "dft", "energy_above_hull_meV_per_atom": 0, "magnetic_order": "none"}, "notes_on_the_results": {"notes": ["The same calculation in plain r²SCAN gives a mean of 444.32 eV. Part of that difference is the core's own, and alike in all of the element's crystals.", "The remaining notes are on the crystal's structure and ground state.", "At its size, the gap in r²SCAN+rVV10 is typically 20 to 40% too narrow, by our tests, and can be under half the real one."]}, "run_times": {"this_property": ["HSE06 single point (4 atoms, 96 k-points): 21 s on 16 vCPUs (AMD EPYC).", "r²SCAN DFPT permittivity and Born charges with their ground state (4 atoms, 338 k-points, further k-points of its own for the field's response): 17 s on 16 vCPUs (AMD EPYC).", "pydefect, image-charge correction: 2 s on 4 vCPUs (AMD EPYC).", "HSE06 ΔSCF core-level binding energy from a ground state and a spin-polarised core-hole run, 2 runs (48 atoms, 8 k-points): 89 to 96 min each on 32 vCPUs (Intel Xeon).", "r²SCAN+rVV10 single point (4 atoms, 96 k-points): 7 s on 4 vCPUs (AMD EPYC).", "r²SCAN single point (4 atoms, 96 k-points): 9 s on 4 vCPUs (AMD EPYC).", "r²SCAN ΔSCF core-level binding energy from a ground state and a spin-polarised core-hole run, 2 runs (48 atoms, 8 k-points): 2.8 min each on 16 vCPUs (AMD EPYC).", "Together these used 100 vCPU-hours."]}}